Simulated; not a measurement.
{"formula": "YSc3Zr2N6", "space_group": "C2/m", "property": "plasma frequency and Fermi velocity", "method": {"name": "r²SCAN", "program": "The DFT code and BoltzTraP2 26.3.1", "known_error": "In our tests on 28 metals, its plasma frequencies missed the measured ones by 13% in the median and were mostly too high, most of all in the magnets Fe and FeSn, at 1.7 and 2.6 times the measured."}, "notes": ["BoltzTraP2 interpolated the bands from 1132 irreducible k-points. The sums over the Fermi surface are at 300 K, without spin–orbit coupling. The plasma frequency is Drude's, unscreened. All electrons are taken to have one mean free path λ, which isn't calculated. Correlations that make electrons heavier are left out."], "structure": {"cell": {"a": 14.139, "b": 3.245, "c": 6.497, "beta": 102.99}, "sites": [["Y", "2a", 0, 0, 0], ["Sc", "2c", 0, 0, 0.5], ["Sc", "4i", 0.3328, 0, 0.1672], ["Zr", "4i", 0.333, 0, 0.6648], ["N", "4i", 0.1676, 0, 0.5831], ["N", "4i", 0.1714, 0, 0.0893], ["N", "4i", 0.4979, 0, 0.7368]], "relaxed_in": "r²SCAN", "starting_structure": "a calculated one from the Alexandria database"}, "values": {"plasma_frequency_eV": 5.25, "rms_fermi_velocity_1e5_m_per_s": 8.14, "resistivity_times_mean_free_path_1e-16_ohm_m2": 15.0, "lowest_plasma_frequency_eV": 5.1, "highest_plasma_frequency_eV": 5.35, "resistivity_times_mean_free_path_along_best_axis_1e-16_ohm_m2": 14.2, "resistivity_times_mean_free_path_along_worst_axis_1e-16_ohm_m2": 16.1}, "ground_state": {"method": "r²SCAN", "program": "dft", "energy_above_hull_meV_per_atom": 35, "magnetic_order": "none"}, "notes_on_the_results": {"notes": ["The plasma frequency is 5.35 eV along b, 5.29 at 29° from [101] and 5.10 at 12° from [10−1], with a root mean square of 5.25. On their own k-mesh, these sums have 0.19 states per eV and atom at the Fermi level.", "The resistivity times λ is 14.2 × 10⁻¹⁶ Ω m² along b, 14.8 at 13° from the normal to the ab plane and 16.1 at 13° from a, with a harmonic mean of 15.0."]}, "run_times": {"this_property": ["r²SCAN single point with band energies, 5 runs (12 atoms, 288 k-points): from 9 s (bands at 168 k-points) to 21 s (bands at 1,132 k-points) on 16 vCPUs (AMD EPYC), summing to 65 s.", "BoltzTraP2, band interpolation and Boltzmann transport, 3 runs (12 atoms, 3 bands): from 9 s (168 irreducible k-points) to 13 s (1,132 irreducible k-points) on 4 vCPUs (AMD EPYC), summing to 31 s.", "Together these used 19 vCPU-minutes."]}}